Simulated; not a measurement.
{"formula": "ZnBeGe2N4", "space_group": "I-4", "property": "Raman spectrum", "method": {"name": "harmonic modes at Γ, from force constants, Born charges and Raman tensors by perturbation theory in r²SCAN, with Placzek's formula for a powder's areas at 532 nm and 300 K, off resonance", "program": "The DFT code, with our own scripts for the modes, their symmetries and their areas", "known_error": "In our tests on 40 insulators, half of 110 measured Raman lines were met within 1.4%, and nine in ten within 7%; the line of largest area was the one that is measured strongest in 8 of 10 crystals (whose spectra we took from memory), and no efficiency was set against a measured one."}, "notes": ["Strongest means of largest area. Widths aren't calculated, and a narrow line may stand taller.", "Only a few kinds of bond are examined in naming a mode's motion, so it may also stretch others.", "The remaining notes are on the crystal's structure and ground state.", "The gap in r²SCAN is typically 20 to 30% too narrow, by our tests."], "caution": "Some of these results are doubtful; see the notes after them.", "values": {"lines_allowed_by_symmetry": 15, "strongest_line_cm-1": 600, "strongest_line_percent_of_area": 41, "strongest_line_efficiency_1e-9_per_cm_per_sr": 290, "total_efficiency_1e-9_per_cm_per_sr": 710, "lines": [{"frequency_cm-1": 202, "symmetry": "B", "area_percent_of_strongest": "<1", "kinetic_energy_and_motion": "Zn 67%, Ge 29%"}, {"frequency_cm-1": 209, "symmetry": "E", "area_percent_of_strongest": "<1", "kinetic_energy_and_motion": "Zn 57%, Ge 34%"}, {"frequency_cm-1": 281, "symmetry": "E", "area_percent_of_strongest": 8, "kinetic_energy_and_motion": "Ge 79%"}, {"frequency_cm-1": 320, "symmetry": "B", "area_percent_of_strongest": 2, "kinetic_energy_and_motion": "Ge 82%"}, {"frequency_cm-1": 490, "symmetry": "B", "area_percent_of_strongest": "<1", "kinetic_energy_and_motion": "N 54%, Ge 24%"}, {"frequency_cm-1": 492, "symmetry": "E", "area_percent_of_strongest": 3, "kinetic_energy_and_motion": "N 60%, Be 20%, Ge 15%"}, {"frequency_cm-1": 563, "symmetry": "E", "area_percent_of_strongest": 3, "kinetic_energy_and_motion": "Be 49%, N 45%; stretches Be–N"}, {"frequency_cm-1": 600, "symmetry": "A", "area_percent_of_strongest": 100, "kinetic_energy_and_motion": "N 100%"}, {"frequency_cm-1": 615, "symmetry": "E", "area_percent_of_strongest": 11, "kinetic_energy_and_motion": "N 68%, Be 23%; stretches Ge–N and Be–N"}, {"frequency_cm-1": 623, "symmetry": "B", "area_percent_of_strongest": 2, "kinetic_energy_and_motion": "Be 66%, N 31%; stretches Be–N"}, {"frequency_cm-1": 649, "symmetry": "A", "area_percent_of_strongest": 84, "kinetic_energy_and_motion": "N 100%"}, {"frequency_cm-1": 678, "symmetry": "B", "area_percent_of_strongest": 3, "kinetic_energy_and_motion": "N 93%; stretches Ge–N"}, {"frequency_cm-1": 719, "symmetry": "E", "area_percent_of_strongest": 10, "kinetic_energy_and_motion": "N 92%; stretches Ge–N"}, {"frequency_cm-1": 761, "symmetry": "A", "area_percent_of_strongest": 9, "kinetic_energy_and_motion": "N 100%; stretches Ge–N"}, {"frequency_cm-1": 765, "symmetry": "B", "area_percent_of_strongest": 5, "kinetic_energy_and_motion": "N 91%; stretches Ge–N"}], "optical_modes_by_where_symmetry_allows_them": {"Raman": "3A", "Raman and infrared": "6B + 6E"}, "mean_electronic_permittivity": 5.29}, "structure": {"cell": {"a": 4.352, "c": 8.648}, "sites": [["Zn", "2a", 0, 0, 0], ["Be", "2c", 0, 0.5, 0.25], ["Ge", "2b", 0, 0, 0.5], ["Ge", "2d", 0, 0.5, 0.75], ["N", "8g", 0.2286, 0.2429, 0.3658]], "relaxed_in": "r²SCAN", "starting_structure": "a calculated one from the Open Quantum Materials Database"}, "ground_state": {"method": "r²SCAN", "program": "dft", "energy_above_hull_meV_per_atom": 38, "magnetic_order": "none"}, "notes_on_the_results": {"notes": ["The line at 649 cm⁻¹ is 84% as strong as the strongest, so a small error could make them change places.", "In the vibration at 600 cm⁻¹, with the largest move of an atom taken as 0.1 Å, the first-order changes of length include +0.09 Å for Be–N (1.80 Å long), −0.05 to −0.01 Å for Ge–N (1.86 to 1.87 Å long) and −0.05 Å for Zn–N (2.00 Å long).", "With a least direct gap of only 2.91 eV in r²SCAN, the Raman strengths are rough, and in our test a gap of 1.2 eV gave ZnO the wrong strongest line. They grow fast as a gap narrows, so any error in the gap shows in them, and a laser of 2.33 eV that is near the real gap, or above it, gives other strengths, by resonance.", "Polar modes are given at their transverse frequencies, with only the Raman area that is scattered within about 15 cm⁻¹ of those. Their longitudinal and oblique waves scatter at other frequencies, up to 863 cm⁻¹, and are left out of the lines, the total and the shares.", "A separate calculation of its harmonic spectrum, by frozen waves, found no imaginary mode at its own wavevectors."]}, "run_times": {"this_property": ["r²SCAN DFPT Γ-point phonons, permittivity and Born charges with their ground state (8 atoms, 6×6×6 k-mesh, further k-points of its own for the field's response): 18 s on 16 vCPUs (AMD EPYC).", "r²SCAN DFPT Raman tensors and χ⁽²⁾ with their ground state (8 atoms, 6×6×6 k-mesh, further k-points of its own for the field's response): 56 s on 16 vCPUs (AMD EPYC).", "Together these used 20 vCPU-minutes."]}}